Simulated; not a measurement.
{"material": "Im-3m Mo(110) on Fm-3m Rh₂P(110)", "family": "joints between two conductors", "design": {"substrate": "Rh2P", "film": "Mo", "fit": 1}, "method": "One abrupt interface between two stoichiometric slabs in vacuum, at 0 K, with the film strained to the substrate. Indices are on the axes of each space group's standard setting. Each crystal was relaxed beforehand in r²SCAN+rVV10 in VASP. The learned potential PET-MAD ranked its faces and endings, and with D3 chose the arrangement, and but for magnetic metals and some other magnets set the film's thinning and inner displacements and each slab's far face, which DFT holds as they are. r²SCAN+rVV10 in our DFT code (PAW, 480 eV, dipole correction) relaxed up to 6 Å on each side of the interface, and the same atoms of each slab alone, for up to three pairs of endings. The values are those of the pair with the highest work of separation less the cost of its two cuts, which is the potential's less what the bare slabs gain in DFT.", "check_against_measurements": {"summary": "The works were compared with published values for 30 pairs. The 6 pairs of solid elements, whose values rest on estimated surface energies, were 0.27 J/m² off (root mean square), but the 24 of a metal on a carbide, nitride or boride, mostly measured as liquid drops and then raised by 28% (the median by which the solid metals' calculated surface energies exceed their liquids' measured surface tensions), were 1.3 J/m² too high on average, and their differences hardly beat predicting none (1.15 against 1.26 J/m²). The work functions of 41 faces, nearly all of elements, were 0.31 eV off, and 0.11 eV too low on average. Works between other compounds, and the distance, are unchecked. About a fifth of the library was added after this comparison: most of its magnets, ordered alloys and semimetals, every crystal of over 24 atoms, and those with Pr, Nd or a noble gas.", "properties": {"work of separation": {"bar": "missed, with an error in a change of 1.18 J/m², against a bar of 0.45 and 1.44 for predicting no change", "least_change_taken_as_resolved": "1.45 J/m²"}, "contact potential": {"bar": "missed, with an error in a change of 0.41 eV, against a bar of 0.30 and 0.82 for predicting no change", "least_change_taken_as_resolved": "0.45 eV"}}}, "warnings": ["Nothing tests how far the two crystals would react in time, or whether this interface could be grown. Other faces, endings or oxygen contents can give very different values."], "substrate": {"formula": "Rh2P", "space_group": "Fm-3m", "lattice_lengths_A": [5.498, 5.498, 5.498], "face": "(110)", "cells_in_the_ending": 1, "outer_planes_before_relaxing": "Rh₂P, Rh₂P at 1.9 Å", "on_the_relaxed_bare_face": "each element's outermost atom lies at a depth of 0.0 Å for Rh and 0.0 Å for P", "bare_work_function_eV": 4.88}, "film": {"formula": "Mo", "space_group": "Im-3m", "lattice_lengths_A": [3.149, 3.149, 3.149], "face": "(110)", "cells_in_the_ending": 1, "outer_planes_before_relaxing": "Mo, Mo at 2.2 Å", "note": "The lattice lengths are the unstrained crystal's, and the bare levels the strained film's.", "bare_work_function_eV": 4.65}, "fit": "6 cells of Mo(110) on 2 of Rh₂P(110), with [1-1-1] along [001], in 42.7 Å² and 72 atoms; the film is strained by +0.8% and +0.8% in the plane and −0.5% along its normal", "values": {"work_of_separation_J_per_m2": 4.37, "shortest_distance_across_A": 2.58, "contact_potential_eV": -0.23}, "standard_errors": {}, "definitions": {"work_of_separation_J_per_m2": "The energy to part the interface into two relaxed slabs, with the film still strained.", "shortest_distance_across_A": "The shortest distance between an atom of the substrate and one of the film.", "contact_potential_eV": "The film's work function less the substrate's, on the bare faces that join."}, "search": ["the learned potential PET-MAD, with D3's dispersion, relaxed 32 placings, and has a work of separation of 4.69 J/m² for this one", "Rh₂P ends, before relaxing and in one cell of its face, in Rh₂P, Rh₂P at 1.9 Å"], "other_endings": [], "bonding": "shortest distance across 2.58 Å (Mo–P, the film's atom first); contacts within 1.17 times their covalent radii and 0.7 Å of both atoms' shortest: Mo–P 9.4 per nm² at 2.58–2.62 Å, Mo–Rh 28.1 per nm² at 2.59–2.88 Å", "structure": {"cell_A": [[0.0, 5.498, 0.0], [-7.775, 0.0, 0.0], [0.0, 0.0, 35.84]], "symbols": "Rh Rh P Rh Rh P Rh Rh P Rh Rh P Rh Rh P Rh Rh P Rh Rh P Rh Rh P Rh Rh P Rh Rh P Rh Rh P Rh Rh P Mo Mo Mo Mo Mo Mo Mo Mo Mo Mo Mo Mo Mo Mo Mo Mo Mo Mo Mo Mo Mo Mo Mo Mo Mo Mo Mo Mo Mo Mo Mo Mo Mo Mo Mo Mo", "substrate_atoms": 36, "positions_from_the_learned_potential_A": [[-7.77, 4.12, 6.55], [-3.89, 1.38, 6.55], [-1.94, 2.75, 6.58], [-1.94, 1.37, 8.46], [-1.94, 4.13, 8.46], [-3.89, 0.0, 8.42], [-3.89, 4.13, 10.37], [-0.0, 1.37, 10.37], [-1.94, 2.75, 10.38], [-1.94, 1.38, 12.3], [-1.94, 4.14, 12.3], [-3.89, 0.0, 12.31], [-3.9, 4.12, 14.22], [-3.88, 1.38, 14.22], [-1.94, 2.79, 14.21], [-1.99, 1.53, 16.22], [-1.95, 4.26, 16.16], [-3.89, 5.5, 16.17], [-3.89, 4.12, 6.55], [-0.0, 1.38, 6.55], [-5.83, 2.75, 6.58], [-5.83, 1.37, 8.46], [-5.83, 4.13, 8.46], [-7.78, 0.0, 8.42], [-7.77, 4.13, 10.37], [-3.89, 1.37, 10.37], [-5.83, 2.75, 10.38], [-5.84, 1.36, 12.3], [-5.84, 4.11, 12.3], [-0.0, 0.0, 12.32], [-7.76, 4.12, 14.26], [-0.02, 1.37, 14.26], [-5.84, 2.71, 14.21], [-5.82, 1.23, 16.16], [-5.79, 3.96, 16.22], [-7.77, 5.5, 16.21], [-7.77, 4.12, 29.29], [-6.48, 5.04, 27.19], [-0.0, 4.12, 24.98], [-6.47, 5.03, 22.78], [-0.01, 4.11, 20.6], [-6.52, 5.11, 18.46], [-2.59, 5.03, 29.29], [-1.29, 0.45, 27.19], [-2.59, 5.04, 24.98], [-1.3, 0.46, 22.78], [-2.59, 5.03, 20.56], [-1.25, 0.39, 18.46], [-5.18, 0.45, 29.29], [-3.89, 1.37, 27.19], [-5.18, 0.45, 24.98], [-3.89, 1.37, 22.78], [-5.18, 0.46, 20.56], [-3.91, 1.35, 18.32], [-7.77, 1.37, 29.29], [-6.48, 2.29, 27.19], [-0.0, 1.37, 24.98], [-6.47, 2.28, 22.78], [-7.77, 1.39, 20.6], [-6.44, 2.39, 18.4], [-2.59, 2.29, 29.29], [-1.29, 3.2, 27.19], [-2.59, 2.29, 24.98], [-1.3, 3.21, 22.78], [-2.59, 2.29, 20.54], [-1.34, 3.11, 18.4], [-5.18, 3.2, 29.29], [-3.89, 4.12, 27.19], [-5.18, 3.2, 24.98], [-3.88, 4.12, 22.78], [-5.18, 3.21, 20.54], [-3.87, 4.14, 18.32]], "relaxed_positions_A": [[-7.77, 4.12, 6.55], [-3.89, 1.38, 6.55], [-1.94, 2.75, 6.58], [-1.94, 1.37, 8.46], [-1.94, 4.13, 8.46], [-3.89, 0.0, 8.42], [-3.89, 4.13, 10.37], [-0.0, 1.37, 10.37], [-1.94, 2.75, 10.38], [-1.94, 1.39, 12.32], [-1.93, 4.14, 12.32], [-3.89, 0.0, 12.32], [-3.89, 4.11, 14.25], [-3.88, 1.38, 14.25], [-1.94, 2.79, 14.23], [-1.99, 1.53, 16.25], [-1.96, 4.26, 16.21], [-3.89, 5.5, 16.18], [-3.89, 4.12, 6.55], [-0.0, 1.38, 6.55], [-5.83, 2.75, 6.58], [-5.83, 1.37, 8.46], [-5.83, 4.13, 8.46], [-7.78, 0.0, 8.42], [-7.77, 4.13, 10.37], [-3.89, 1.37, 10.37], [-5.83, 2.75, 10.38], [-5.84, 1.36, 12.31], [-5.84, 4.11, 12.32], [0.0, 0.0, 12.33], [-7.76, 4.12, 14.29], [-0.02, 1.38, 14.29], [-5.84, 2.71, 14.23], [-5.82, 1.23, 16.21], [-5.79, 3.97, 16.25], [-7.78, 5.5, 16.21], [-7.77, 4.12, 29.32], [-6.48, 5.04, 27.23], [0.0, 4.12, 25.01], [-6.47, 5.03, 22.81], [-0.01, 4.11, 20.64], [-6.52, 5.13, 18.48], [-2.59, 5.04, 29.32], [-1.29, 0.46, 27.23], [-2.59, 5.04, 25.01], [-1.3, 0.46, 22.81], [-2.59, 5.03, 20.59], [-1.25, 0.37, 18.48], [-5.18, 0.46, 29.32], [-3.89, 1.37, 27.23], [-5.18, 0.46, 25.01], [-3.89, 1.37, 22.8], [-5.18, 0.46, 20.59], [-3.92, 1.37, 18.36], [-7.77, 1.37, 29.32], [-6.48, 2.29, 27.23], [0.0, 1.37, 25.01], [-6.47, 2.28, 22.81], [-7.77, 1.38, 20.64], [-6.46, 2.41, 18.43], [-2.59, 2.29, 29.32], [-1.29, 3.21, 27.23], [-2.59, 2.29, 25.01], [-1.3, 3.21, 22.81], [-2.59, 2.28, 20.57], [-1.31, 3.09, 18.43], [-5.18, 3.2, 29.32], [-3.89, 4.12, 27.23], [-5.18, 3.21, 25.01], [-3.88, 4.12, 22.8], [-5.19, 3.21, 20.57], [-3.85, 4.12, 18.36]], "largest_force_eV_per_A": 0.038}, "run_times": ["structure search with the learned potential PET-MAD and D3 (72 atoms): 143 s on 16 vCPUs (AMD EPYC).", "r²SCAN+rVV10 relaxation of a slab in our DFT code, 3 runs (36 to 72 atoms): 50 to 137 s each on 16 vCPUs (AMD EPYC).", "r²SCAN+rVV10 single point of a slab in our DFT code, 3 runs (36 to 72 atoms): 38 to 127 s each on 16 vCPUs (AMD EPYC, Intel Xeon)."]}